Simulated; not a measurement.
{"formula": "LaPdSi3", "space_group": "I4mm", "property": "relaxed structure and formation energy", "method": {"name": "r²SCAN", "program": "dft", "known_error": "On alloys and other crystals with few anions or none in our tests, it missed measured formation enthalpies by 0.05 eV per atom and volumes by 1.5% on average. Its competing phases and elements may have used any of our builds. Put on one zero, their energies agreed within 0.13 meV per atom in nine of ten, but about one magnetic run in fifty ended in another state."}, "notes": ["A learned potential took the relaxation's first steps, and DFT finished it. No distortion of lower symmetry was looked for, except any that an order of spins or orbitals brings, so the crystal may be unstable against one.", "The hull is built from a list of measured and predicted phases of these elements, in the same method. Most of those were relaxed by a learned potential and then loosely by DFT, which in a few left the potential's cell as it was.", "In our tests the cohesive energies of 22 transition metals missed by 0.4 eV per atom on average, and a compound carries its elements' errors in proportion.", "The states at the Fermi level are averaged over about 0.1 eV.", "A label such as Si1 counts that element's sites, in the structure's order.", "The formation energy is relative to double hcp La, fcc Pd (ferromagnetic in r²SCAN, unlike the real metal; the moments lower that metal by about 10 meV per Pd atom) and diamond Si.", "Our list of phases has no other structure of this formula, so none was compared."], "structure": {"cell": {"a": 4.35, "c": 9.712}, "sites": [["La", "2a", 0, 0, 0], ["Pd", "2a", 0, 0, 0.3522], ["Si", "2a", 0, 0, 0.6046], ["Si", "4b", 0, 0.5, 0.2394]], "relaxed_in": "r²SCAN", "before_relaxation": {"source": "a calculated one from the Open Quantum Materials Database", "space_group": "I4mm", "cell": {"a": 4.362, "c": 9.664}, "sites": [["La", "2a", 0, 0, 0], ["Pd", "2a", 0, 0, 0.3533], ["Si", "2a", 0, 0, 0.6064], ["Si", "4b", 0, 0.5, 0.2389]]}}, "values": {"formation_energy_eV_per_atom": -0.726, "energy_above_hull_meV_per_atom": 5, "cohesive_energy_eV_per_atom": 5.13, "band_gap_eV": 0.0, "states_at_fermi_level_per_eV_per_atom": 0.25, "unenhanced_sommerfeld_coefficient_mJ_per_K2_per_mol_of_atoms": 0.6, "density_g_per_cm3": 5.95, "volume_Å3_per_atom": 18.38, "magnetic_order": "none", "dimensions_of_bonding": 3, "is_polar": true, "nearest_neighbours_Å": {"Pd–Si": 2.44, "La–Si": 3.18}, "neighbours": {"La": "12 Si (4 at 3.18, 4 at 3.24 and 4 at 3.34 Å) and 5 Pd (4 at 3.39 and 1 at 3.42 Å) [1 more Si at 3.84 Å]", "Pd": "5 Si (4 at 2.44 and 1 at 2.45 Å) and 5 La (4 at 3.39 and 1 at 3.42 Å)", "Si1": "1 Pd at 2.45 Å, 4 Si at 2.54 Å and 4 La at 3.24 Å [1 more La at 3.84 Å]", "Si2": "2 Pd at 2.44 Å, 2 Si at 2.54 Å and 4 La (2 at 3.18 and 2 at 3.34 Å) [4 more Si at 3.08 Å]"}, "lowest_mixture_of_other_formulas": [{"formula": "La2Pd3Si5", "space_group": "Ibam", "share_of_atoms": 0.5, "formation_energy_eV_per_atom": -0.872, "structure_is_by_analogy": true}, {"formula": "La2PdSi3", "space_group": "P6/mmm", "share_of_atoms": 0.3, "formation_energy_eV_per_atom": -0.984, "structure_is_by_analogy": true}, {"formula": "Si", "share_of_atoms": 0.2}], "energy_above_that_mixture_meV_per_atom": 5}, "measured": ["Measured: band gap 0 eV (BaNiSn3 type, a metal, no gap)."], "notes_on_the_results": {"notes": ["The relaxed crystal is itself among the listed phases, one from OQMD.", "No lower state came from starting with parallel spins."]}, "run_times": {"relaxation_and_ground_state": ["The learned potential PET-MAD, first guess at the structure, which DFT may not use (5 atoms): 20 s on 4 vCPUs (AMD EPYC).", "r²SCAN single point, 5 runs (5 atoms): from 4 s (400 k-points, light settings) to 31 s (400 k-points, spin-polarised, light settings) on 4 vCPUs, summing to 57 s.", "r²SCAN relaxation, 2 runs (5 atoms): 9 s (400 k-points, 5 steps) and 12 s (972 k-points, 4 steps) on 4 vCPUs.", "r²SCAN single point with band energies (5 atoms, 512 k-points, bands at 210 k-points): 10 s on 16 vCPUs (AMD EPYC).", "Together these used 9.2 vCPU-minutes."]}}